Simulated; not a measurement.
{"formula": "Ba8CuGa2", "space_group": "C2/m", "property": "magnetic moments under pressure", "method": {"name": "r²SCAN, from cells of slightly less and more volume with the shape and atoms relaxed, at 0 K", "program": "dft", "known_error": "In our tests of r²SCAN on three strongly magnetic metals, the net moment's fall with pressure was within 12% of the measured one in two of them, but three times too small in YFe₂, and in 29 crystals whose d ln m/d ln V was 1 or more, another meta-GGA found no magnetic order in half, and typically differed by a factor of two in the rest."}, "caution": "The crystal's structure or ground state is in some doubt; see the notes after the results.", "values": {"log_moment_slope_with_log_volume": 1.39, "hydrostatic_bulk_modulus_GPa": 13.1}, "structure": {"cell": {"a": 21.366, "b": 5.693, "c": 8.072, "beta": 103.43}, "sites": [["Ba", "4i", 0.0936, 0, 0.4339], ["Ba", "4i", 0.1645, 0, 0.9662], ["Ba", "4i", 0.2872, 0, 0.6796], ["Ba", "4i", 0.4588, 0, 0.1943], ["Cu", "2a", 0, 0, 0], ["Ga", "4i", 0.3092, 0, 0.2775]], "relaxed_in": "r²SCAN", "starting_structure": "a calculated one from the Alexandria database"}, "ground_state": {"method": "r²SCAN", "program": "dft", "energy_above_hull_meV_per_atom": 34, "magnetic_order": "antiferromagnetic"}, "notes_on_the_results": {"notes": ["With 2% less and more volume (steps of 0.02 in ln V), and the shape and atoms relaxed, in the same magnetic order, the pressure changes by +0.27 and −0.25 GPa, which is a bulk modulus of 13.1 GPa. Each 1% of volume changes a by 0.45%, b by 0.19% and c by 0.33%, and the angles too.", "The integral of the spin density's size, which is 0.28 μB per atom, changes by −2.76% when squeezed and by +2.79% when stretched, so d ln m/d ln V is 1.39.", "The remaining notes are on the crystal's structure and ground state.", "Only some starts reach its moments, and DFT often gives such a metal moments that the real one lacks, so this one's may not be real."]}, "run_times": {"this_property": ["r²SCAN relaxation in a fixed cell, 7 runs (22 atoms, 120 k-points, spin-polarised): from 98 s (1 step) to 4.1 min (3 steps) on 16 vCPUs (AMD EPYC), summing to 23 min."]}}